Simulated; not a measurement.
{"formula": "MgCdTe2", "space_group": "I-42d", "property": "point defect", "of": {"defect": "Al on Mg's site"}, "method": {"name": "HSE06 supercell at one k-point, with the atoms held where r²SCAN+rVV10 left them after a search in PBEsol, and corrected for its size", "program": "VASP 6.6.1, with our DFT code for the band gap and the permittivities, and pydefect 0.10.1 for the correction", "known_error": "Twenty donors' levels were 0.13 eV from measured ones on average, but the eight deeper than 0.1 eV were 0.3 off and the worst 1.2."}, "notes": ["Charges from +1 to −1 were calculated, in a supercell of 48 atoms whose images lie 12.1 Å apart. There, at one mean-value k-point, away from Γ, VASP relaxed nine defect structures with PBEsol, and then, with r²SCAN+rVV10, the best at each charge that the defect held. A relaxation stops, often at its first step in the second functional, once it is predicted to gain under 4 meV more in the first or 8 meV in the second, and that gain is counted. One that runs out of steps may have up to 50 meV left. The size correction (after Kumagai and Oba) uses a static permittivity of 8.6 to 8.7 by axis.", "Only the nearest neighbours are listed, so longer bonds may be left out.", "The remaining notes are on the crystal's structure and ground state.", "The gap in r²SCAN+rVV10 is typically 20 to 30% too narrow, by our tests.", "With spin–orbit coupling a gap in r²SCAN+rVV10 is usually too narrow, so it needn't be nearer the real one than the gap without."], "caution": "Some of these results are doubtful; see the notes after them.", "values": {"host_band_gap_eV": 2.45, "stable_charges": [1, 0], "transition_levels": [{"charges": "+1/0", "above_valence_band_eV": 2.42, "below_conduction_band_eV": 0.03, "kind": "shallow donor"}]}, "structure": {"cell": {"a": 6.471, "c": 12.977}, "sites": [["Mg", "4a", 0, 0, 0], ["Cd", "4b", 0, 0, 0.5], ["Te", "8d", 0.2441, 0.25, 0.125]], "relaxed_in": "r²SCAN+rVV10", "starting_structure": "a calculated one from the Materials Project"}, "ground_state": {"method": "r²SCAN+rVV10", "program": "our DFT code", "energy_above_hull_meV_per_atom": 3, "magnetic_order": "none"}, "notes_on_the_results": {"notes": ["VASP then ran HSE06 on four of the defect's structures and on the perfect cell, with the atoms held. Those are the states that were stable in r²SCAN or might become so, and the hybrid hasn't tested any other charge. The valence-band top is the perfect cell's highest level, moved by r²SCAN's step from its k-point to the true top, and the gap of 2.5 eV is HSE06's by our DFT code. These values leave out spin–orbit coupling, which narrows the ground state's gap by 0.26 eV.", "As the Fermi level rises through the gap, the defect's charge goes from +1 to 0. (+1/0) is shallow: no deeper state of its electron was found, and a hydrogen-like model with a calculated band mass of 0.17 free-electron masses binds it by roughly 0.031 eV. No negative state was found to be stable in the gap (though the crossing (+1/−1) lies only 0.08 eV inside the conduction band).", "Counting from the valence-band top, the study from r²SCAN+rVV10's energies, in the same gap, has (+1/0) shallow, about 0.031 eV from the conduction-band bottom by a hydrogen-like model.", "At a charge of +1, it has 4 Te at 2.65 Å, where Mg had 4 Te at 2.78 Å.", "A shallow level's depth isn't the hybrid's own, since the model takes its mass and permittivity from the study in r²SCAN. HSE06 often makes so wide a gap too narrow, by a few tenths of an eV or, in the widest, by over 2 eV, so levels may lie further from one edge or both than is given, and one just inside the true gap may be missed."]}, "run_times": {"this_property": ["Our DFT code, r²SCAN single point, 2 runs (8 atoms): 8 s (32 k-points) and 11 s (147 k-points) on 4 vCPUs (AMD EPYC).", "Our DFT code, r²SCAN single point with band energies, 3 runs (8 atoms): from 6 s (32 k-points, bands at 3 k-points) to 11 s (32 k-points, bands at 39 k-points) on 4 vCPUs (AMD EPYC), summing to 27 s.", "Our DFT code, HSE06 single point (8 atoms, 32 k-points): 25 s on 16 vCPUs (AMD EPYC).", "Our DFT code, r²SCAN DFPT Γ-point phonons, permittivity and Born charges with their ground state (8 atoms, 75 k-points, further k-points of its own for the field's response): 50 s on 16 vCPUs (AMD EPYC).", "pydefect, finite-size charge corrections, 15 runs: 2 to 3 s each on 4 vCPUs, summing to 33 s.", "Its runs, timed or not, include those on the perfect crystal, and the semilocal search for the defect's structures."]}}